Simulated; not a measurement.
{"formula": "Sr2YbNbO6", "space_group": "P2_1/c", "property": "formation and cohesive energy", "units": {"formation energy": "eV per atom", "cohesive energy": "eV per atom"}, "notes": ["The measured volume is a single paper's, mostly at room temperature, and other papers' can differ from it by 1 or 2%.", "These energies are for 0 K, without zero-point motion, and without spin–orbit coupling unless their method names it.", "The starting structure is a measured one from the Crystallography Open Database, with 20 atoms in the primitive cell.", "Each ground state has the lowest of a few collinear magnetic orders, which needn't be the real crystal's.", "A method without structure_from relaxed the crystal itself. Its time sums all of its runs on this crystal, with any search of magnetic orders. A method with structure_from starts from that ground state, whose runs its time leaves out, and so does one with relaxed_again_from, which then relaxes the crystal by its own method. Runs on elements and free atoms, which many crystals share, are mostly left out too. Machines differ, so like runs' times can differ severalfold. K-points are counted before symmetry."], "notes_on_several_methods": [{"methods": ["LDA", "BLYP", "PBE", "PBEsol", "revPBE", "RPBE", "PBE+D3", "revPBE+D3"], "note": "The ground state's runs didn't search the filling of the open d or f shell, so a state of lower energy, perhaps with a gap, may have been missed."}, {"methods": ["r²SCAN", "r²SCAN+D3", "r²SCAN+D4", "r²SCAN+rVV10", "r²SCAN+rVV10, corrected for spin–orbit coupling", "r²SCAN, corrected for spin–orbit coupling"], "note": "r²SCAN binds trivalent Yb too weakly, by about 0.6 eV for each Yb atom beyond its usual error, and a compound of divalent Yb too weakly as well, in our tests against measurement. It also puts Yb's filled 4f levels too high, which narrows the gap of a compound of divalent Yb or closes it."}], "calculated": {"the local density approximation": [{"method": "LDA", "program": "dft", "notes": ["Its PAW files were made for PBE, and in tests two programs' LDA formation energies typically differed by 0.01 eV per atom, and by 0.02 in oxides."], "values": {"formation energy": -3.319}, "volume_above_measured_percent": -4.2, "magnetic_order": "ferromagnetic", "vCPU_hours": 16, "longest_run": "LDA single point (40 atoms, 192 k-points, spin-polarised): 12 min on 16 vCPUs (Intel Xeon)"}], "GGAs": [{"method": "BLYP", "program": "dft", "values": {"formation energy": -3.091}, "volume_above_measured_percent": 5.4, "magnetic_order": "ferromagnetic, undecided", "vCPU_hours": 6.7, "longest_run": "BLYP single point (40 atoms, 144 k-points, spin-polarised): 6.7 min on 16 vCPUs (AMD EPYC)"}, {"method": "PBE", "program": "dft", "values": {"formation energy": -2.943}, "volume_above_measured_percent": 2.4, "magnetic_order": "ferromagnetic, undecided", "vCPU_hours": 13, "longest_run": "PBE single point (40 atoms, 192 k-points, spin-polarised): 18 min on 16 vCPUs (Intel Xeon)"}, {"method": "PBEsol", "program": "dft", "values": {"formation energy": -3.038}, "volume_above_measured_percent": -1.3, "magnetic_order": "ferromagnetic, undecided", "vCPU_hours": 101, "longest_run": "PBEsol single point (40 atoms, 192 k-points, spin-polarised): 83 min on 32 vCPUs (Intel Xeon)"}, {"method": "revPBE", "program": "dft", "values": {"formation energy": -2.776}, "volume_above_measured_percent": 4.6, "magnetic_order": "ferromagnetic, undecided", "vCPU_hours": 27, "longest_run": "revPBE single point (40 atoms, 144 k-points, spin-polarised): 26 min on 32 vCPUs (Intel Xeon)", "notes_on_the_results": {"notes": ["Its formation energy is from fcc Sr (space group Fm-3m, ferromagnetic in revPBE, unlike the real metal), fcc Yb (space group Fm-3m), bcc Nb (space group Im-3m) and O₂ molecules."]}}, {"method": "RPBE", "program": "dft", "values": {"formation energy": -2.758}, "volume_above_measured_percent": 5.4, "magnetic_order": "ferromagnetic, undecided", "vCPU_hours": 21, "longest_run": "RPBE single point (40 atoms, 144 k-points, spin-polarised): 9.8 min on 32 vCPUs (AMD EPYC)", "notes_on_the_results": {"notes": ["Its formation energy is from fcc Sr (space group Fm-3m, ferromagnetic in RPBE, unlike the real metal), fcc Yb (space group Fm-3m), bcc Nb (space group Im-3m) and O₂ molecules."]}}], "GGAs with dispersion forces": [{"method": "PBE+D3", "program": "dft", "values": {"formation energy": -3.034}, "volume_above_measured_percent": 0.3, "magnetic_order": "ferromagnetic, undecided", "vCPU_hours": 9.6, "longest_run": "PBE+D3 single point (20 atoms, 336 k-points, spin-polarised): 4.0 min on 16 vCPUs (AMD EPYC)"}, {"method": "revPBE+D3", "program": "dft", "values": {"formation energy": -2.951}, "volume_above_measured_percent": 0.6, "magnetic_order": "ferromagnetic, undecided", "vCPU_hours": 19, "longest_run": "revPBE+D3 relaxation (40 atoms, 168 k-points, spin-polarised, 7 steps): 21 min on 16 vCPUs (AMD EPYC)"}], "meta-GGAs": [{"method": "r²SCAN", "program": "dft", "values": {"formation energy": -3.295, "cohesive energy": 6.2}, "volume_above_measured_percent": 0.0, "magnetic_order": "antiferromagnetic", "vCPU_hours": 11, "longest_run": "r²SCAN relaxation (40 atoms, 16 k-points, spin-polarised, 6 steps): 5.1 min on 16 vCPUs (AMD EPYC)", "notes_on_the_results": {"notes": ["Its formation energy is from fcc Sr (space group Fm-3m, ferromagnetic in r²SCAN, unlike the real metal; the moments lower it by about 8 meV per atom), fcc Yb (space group Fm-3m), bcc Nb (space group Im-3m) and O₂ molecules."]}}, {"method": "r²SCAN+D3", "program": "dft", "values": {"formation energy": -3.343}, "volume_above_measured_percent": -0.9, "magnetic_order": "antiferromagnetic", "vCPU_hours": 29, "longest_run": "r²SCAN+D3 single point with band energies (40 atoms, 96 k-points, bands at 52 k-points, spin-polarised): 11 min on 32 vCPUs (Intel Xeon)", "notes_on_the_results": {"notes": ["Its formation energy is from fcc Sr (space group Fm-3m, ferromagnetic in r²SCAN+D3, unlike the real metal; the moments lower it by about 8 meV per atom), fcc Yb (space group Fm-3m), bcc Nb (space group Im-3m) and O₂ molecules."]}}, {"method": "r²SCAN+D4", "program": "dft", "values": {"formation energy": -3.344}, "volume_above_measured_percent": -0.6, "magnetic_order": "antiferromagnetic", "vCPU_hours": 13, "longest_run": "r²SCAN+D4 relaxation (40 atoms, 80 k-points, spin-polarised, 6 steps): 16 min on 16 vCPUs (Intel Xeon)", "notes_on_the_results": {"notes": ["Its formation energy is from fcc Sr (space group Fm-3m, ferromagnetic in r²SCAN+D4, unlike the real metal; the moments lower it by about 8 meV per atom), fcc Yb (space group Fm-3m), bcc Nb (space group Im-3m) and O₂ molecules."]}}, {"method": "r²SCAN+rVV10", "program": "dft", "values": {"formation energy": -3.362, "cohesive energy": 6.36}, "volume_above_measured_percent": -0.9, "magnetic_order": "ferromagnetic, undecided", "vCPU_hours": 122, "longest_run": "r²SCAN+rVV10 relaxation (40 atoms, 32 k-points, spin-polarised, 8 steps): 49 min on 32 vCPUs (Intel Xeon)", "notes_on_the_results": {"notes": ["Its formation energy is from fcc Sr (space group Fm-3m, ferromagnetic in r²SCAN+rVV10, unlike the real metal; the moments lower it by about 8 meV per atom), fcc Yb (space group Fm-3m), bcc Nb (space group Im-3m) and O₂ molecules."]}}, {"method": "r²SCAN+rVV10, corrected for spin–orbit coupling", "program": "dft", "structure_from": "r²SCAN+rVV10", "spin_orbit_shift_from": {"formation energy": "r²SCAN+rVV10+SOC"}, "values": {"formation energy": -3.375}, "vCPU_hours": 6.5, "longest_run": "r²SCAN+rVV10+SOC single point with band energies (20 atoms, 48 k-points, with a search for the band edges over many further k-points): 14 min on 16 vCPUs (AMD EPYC)", "notes_on_the_results": {"notes": ["Its formation energy is from fcc Sr (space group Fm-3m, ferromagnetic in r²SCAN+rVV10, unlike the real metal; the moments lower it by about 8 meV per atom), fcc Yb (space group Fm-3m), bcc Nb (space group Im-3m) and O₂ molecules."]}}, {"method": "r²SCAN, corrected for spin–orbit coupling", "program": "dft", "structure_from": "r²SCAN", "spin_orbit_shift_from": {"formation energy": "r²SCAN+SOC"}, "values": {"formation energy": -3.307}, "vCPU_hours": 6.4, "longest_run": "r²SCAN+SOC single point with band energies (40 atoms, 12 k-points, bands at 14 k-points): 24 min on 16 vCPUs (AMD EPYC)", "notes_on_the_results": {"notes": ["Its formation energy is from fcc Sr (space group Fm-3m, ferromagnetic in r²SCAN, unlike the real metal; the moments lower it by about 8 meV per atom), fcc Yb (space group Fm-3m), bcc Nb (space group Im-3m) and O₂ molecules."]}}], "hybrid functionals": [{"method": "B3LYP", "program": "dft", "values": {"formation energy": -3.297}, "volume_above_measured_percent": 2.3, "magnetic_order": "antiferromagnetic, undecided", "vCPU_hours": 82, "longest_run": "B3LYP relaxation (40 atoms, 12 k-points, spin-polarised, 5 steps): 49 min on 32 vCPUs (Intel Xeon)"}, {"method": "HSE06", "program": "dft", "values": {"formation energy": -3.133}, "volume_above_measured_percent": -0.3, "magnetic_order": "antiferromagnetic, undecided", "vCPU_hours": 63, "longest_run": "HSE06 relaxation (40 atoms, 12 k-points, spin-polarised, 5 steps): 47 min on 32 vCPUs (Intel Xeon)", "notes_on_the_results": {"notes": ["Its formation energy is from fcc Sr (space group Fm-3m, ferromagnetic in the lowest state that our search found in HSE06, unlike the real metal; the moments lower it by about 5 meV per atom), fcc Yb (space group Fm-3m), bcc Nb (space group Im-3m) and O₂ molecules."]}}, {"method": "HSE06+D3", "program": "dft", "values": {"formation energy": -3.248}, "volume_above_measured_percent": -2.9, "magnetic_order": "ferromagnetic, undecided", "vCPU_hours": 222, "longest_run": "HSE06+D3 relaxation (40 atoms, 12 k-points, spin-polarised, 6 steps): 86 min on 32 vCPUs (AMD EPYC)", "notes_on_the_results": {"notes": ["Its formation energy is from fcc Sr (space group Fm-3m, ferromagnetic in the lowest state that our search found in HSE06+D3, unlike the real metal; the moments lower it by about 5 meV per atom), fcc Yb (space group Fm-3m), bcc Nb (space group Im-3m) and O₂ molecules."]}}, {"method": "PBE0", "program": "dft", "values": {"formation energy": -3.16}, "volume_above_measured_percent": -0.3, "magnetic_order": "antiferromagnetic, undecided", "vCPU_hours": 73, "longest_run": "PBE0 relaxation (20 atoms, 24 k-points, spin-polarised, 5 steps): 47 min on 16 vCPUs (Intel Xeon)"}, {"method": "r²SCAN0", "program": "dft", "values": {"formation energy": -3.405}, "volume_above_measured_percent": -1.3, "magnetic_order": "antiferromagnetic", "vCPU_hours": 113, "longest_run": "r²SCAN0 relaxation (40 atoms, 12 k-points, spin-polarised, 6 steps): 91 min on 32 vCPUs (Intel Xeon)", "notes_on_the_results": {"notes": ["Its formation energy is from fcc Sr (space group Fm-3m, ferromagnetic in the lowest state that our search found in r²SCAN0, unlike the real metal), fcc Yb (space group Fm-3m), bcc Nb (space group Im-3m) and O₂ molecules."]}}, {"method": "r²SCANh", "program": "dft", "values": {"formation energy": -3.343}, "volume_above_measured_percent": -0.6, "magnetic_order": "antiferromagnetic", "vCPU_hours": 57, "longest_run": "r²SCANh relaxation (20 atoms, 24 k-points, spin-polarised, 6 steps): 24 min on 16 vCPUs (AMD EPYC)", "notes_on_the_results": {"notes": ["Its formation energy is from fcc Sr (space group Fm-3m, ferromagnetic in the lowest state that our search found in r²SCANh, unlike the real metal; the moments lower it by about 15 meV per atom), fcc Yb (space group Fm-3m), bcc Nb (space group Im-3m) and O₂ molecules."]}}]}, "without_a_value": [{"methods": ["HSEsol"], "why": "It gave no result. The electrons did not reach self-consistency."}]}